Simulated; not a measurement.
{"formula": "C12H8CoN4O2", "space_group": "P2_1/c", "property": "refractive index and optical absorption", "method": {"name": "r²SCAN+rVV10 by independent particles, moved to HSE06's gap, without excitons, local fields, phonons or spin–orbit coupling", "program": "dft", "known_error": "We have no test on magnets, and in our tests on 54 other crystals with direct gaps over 1.2 eV, it missed the refractive index measured below the gap by 3% on average."}, "notes": ["The onsets share the error of HSE06's gap. In our tests on 44 magnetic insulators of 3d metals, HSE06 missed the measured gap, mostly an edge of absorption, by 0.7 eV on average, and was usually too wide.", "The remaining notes are on the crystal's structure and ground state.", "Without a U, the gap in r²SCAN+rVV10 of a compound with moments on an open d shell can be several times too narrow.", "r²SCAN+rVV10 can choose the wrong magnetic order, or give one to a crystal that really has none."], "caution": "Some of these results are doubtful; see the notes after them.", "values": {"refractive_index_at_long_wavelengths": 1.84, "electronic_permittivity": 3.38, "refractive_index_at_589_nm": 1.91, "refractive_index_at_589_nm_by_polarisation": {"at 39° from a": 1.7, "at 40° from c": 1.98, "along b": 2.03}, "birefringence_at_long_wavelengths": 0.298, "birefringence_at_589_nm": 0.327, "abbe_number": 14, "onset_of_direct_absorption_at_1_per_μm_eV": 3.1, "onset_above_band_gap_eV": 0.13, "onset_of_direct_absorption_at_10_per_μm_eV": 3.42, "direct_absorption_at_589_nm_per_μm": 0, "efficiency_of_an_ideal_solar_cell_0.5_μm_thick_by_direct_absorption_percent": 3.3}, "structure": {"cell": {"a": 4.901, "b": 10.47, "c": 10.762, "beta": 91.13}, "sites": [["Co", "2a", 0, 0, 0], ["C", "4e", 0.0942, 0.2407, 0.1554], ["C", "4e", 0.2255, 0.1748, 0.7353], ["C", "4e", 0.2568, 0.0684, 0.2652], ["C", "4e", 0.386, 0.2222, 0.8329], ["C", "4e", 0.4027, 0.1459, 0.347], ["C", "4e", 0.4551, 0.6347, 0.5855], ["O", "4e", 0.1998, 0.6561, 0.5714], ["N", "4e", 0.1078, 0.1135, 0.1691], ["N", "4e", 0.4132, 0.038, 0.9636], ["H", "4e", 0.0248, 0.7263, 0.9243], ["H", "4e", 0.2064, 0.0727, 0.7219], ["H", "4e", 0.261, 0.5346, 0.7755], ["H", "4e", 0.4725, 0.6045, 0.0791]], "relaxed_in": "r²SCAN+rVV10", "starting_structure": "a measured one from the Crystallography Open Database"}, "ground_state": {"method": "r²SCAN+rVV10", "program": "dft", "energy_above_hull_meV_per_atom": 242, "magnetic_order": "antiferromagnetic"}, "notes_on_the_results": {"notes": ["Every transition is moved up by 1.59 eV, which makes the least direct gap 2.97 eV, as in HSE06. That is also its band gap.", "The transition across r²SCAN+rVV10's least direct gap is forbidden or nearly so: its Kane energy 2|p|²/m is under 0.01 eV. The first transition at that point whose mean Kane energy is 1 eV or more lies 1.46 eV higher.", "The polarisations' onsets lie close together: their spread, from where one reaches 1 per μm to where all do, is 0.05 eV.", "Up to 10 eV, the mean ε₂, smoothed, has peaks of 2.0 at 4.0 eV, 2.3 at 4.4 eV, 4.6 at 6.5 eV and 4.7 at 7.1 eV.", "Sunlight (AM1.5G) offers 2.0 mA/cm² above the band gap of 2.97 eV, of which a film 500 nm thick on a mirror, with no reflection at its front, absorbs 1.3. With only the radiative loss of a perfect absorber with that gap, a film's efficiency would be 3.3%. That is as uncertain as the absorption near the edge.", "The shift exceeds the gap that it corrects, so the strength of the absorption near the edge is uncertain. Where that absorption is strong, the index is uncertain too, even at long wavelengths. In a magnet one shift for all transitions is crude, and those within an ion's own shell, which colour many such crystals, are missing.", "The remaining notes are on the crystal's structure and ground state.", "Its volume ends 5% smaller than in the measured structure from which it began."]}, "run_times": {"this_property": ["HSE06 single point with band energies (108 atoms, 6 k-points, bands at 6 k-points, spin-polarised): 3.7 min on 32 vCPUs (AMD EPYC).", "r²SCAN+rVV10 single point with independent-particle optics, 2 runs (108 atoms, 36 k-points, spin-polarised): 2.9 min (1 k-point for the optics, 149 empty bands) and 1.7 h (284 empty bands) on 16 vCPUs (AMD EPYC).", "Together these used 30 vCPU-hours."]}}